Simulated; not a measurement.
{"formula": "Fe3Al2Si4", "space_group": "Cmcm", "property": "relaxed structure and ground state", "method": {"name": "r²SCAN+rVV10", "program": "dft", "in_general": "The crystal is relaxed with density functional theory in a plane-wave PAW code, using r²SCAN+rVV10, with spin. That is r²SCAN, a meta-GGA functional, with the nonlocal rVV10 term for dispersion forces. DFT starts from a learned potential's guess (PET-MAD or PET-OMat) where that lies near the starting structure, and from the starting structure too where the guess goes far. A few collinear magnetic orders are tried wherever a moment survives, and the relaxation keeps the starting symmetry unless such an order lowers it. All this is at 0 K, for perfectly ordered crystals, without zero-point energy, spin–orbit coupling or a Hubbard U.", "caveats": ["r²SCAN puts the magnetic metals Cr, Fe and Co too low in energy beside many of their compounds, so one that has been made can seem unstable, most of all where that element is among its competing phases. In our tests, the formation energies of CoSb, Co₂P, Zr₂Co, HfCo₂, FeGe, FeSi and Cr₃Si lay about 0.1 to 0.2 eV per atom above measured ones, but those of Pt's alloys with Cr or Fe (CrPt₃, FePt, FePt₃ and Fe₃Pt) lay about as far below."]}, "notes": ["r²SCAN puts the magnetic metals Cr, Fe and Co too low in energy beside many of their compounds, so one that has been made can seem unstable, most of all where that element is among its competing phases. In our tests, the formation energies of CoSb, Co₂P, Zr₂Co, HfCo₂, FeGe, FeSi and Cr₃Si lay about 0.1 to 0.2 eV per atom above measured ones, but those of Pt's alloys with Cr or Fe (CrPt₃, FePt, FePt₃ and Fe₃Pt) lay about as far below."], "values": {"volume_Å3_per_atom": 12.12, "density_g_per_cm3": 5.08, "formation_energy_eV_per_atom": -0.268, "cohesive_energy_eV_per_atom": 4.88, "band_gap_eV": 0.0, "magnetic_order": "none"}, "structure": {"cell": {"a": 3.621, "b": 12.1, "c": 9.96}, "sites": [["Fe", "4c", 0, 0.1471, 0.25], ["Fe", "8f", 0, 0.35, 0.1259], ["Al", "8f", 0, 0.4426, 0.6097], ["Si", "4c", 0, 0.7584, 0.25], ["Si", "4c", 0, 0.9539, 0.25], ["Si", "8f", 0, 0.1807, 0.0133]], "relaxed_in": "r²SCAN+rVV10", "starting_structure": "a measured one from the Crystallography Open Database", "before_relaxation": {"space_group": "Cmcm", "cell": {"a": 3.669, "b": 12.385, "c": 10.147}, "sites": [["Fe", "4c", 0, 0.1472, 0.25], ["Fe", "8f", 0, 0.351, 0.1254], ["Al", "8f", 0, 0.4425, 0.6086], ["Si", "4c", 0, 0.7604, 0.25], ["Si", "4c", 0, 0.9552, 0.25], ["Si", "8f", 0, 0.1809, 0.015]]}}, "measured": ["Measured at 293 K: a = 3.669 Å, b = 12.385 Å and c = 10.147 Å (Yanson et al., Acta Crystallographica C, 1996; COD 2005762). The relaxed volume is 5.4% smaller. In the measured cell, the relaxed fractional coordinates put every atom within 0.03 Å of its measured place."], "notes_on_the_results": {"notes": ["Relaxed Fe₃Al₂Si₄: space group Cmcm, 18 atoms in the primitive cell, 12.12 Å³ per atom, 5.08 g/cm³", "Neighbours: Fe1 has 5 Si (2 at 2.26, 1 at 2.34 and 2 at 2.39 Å), 4 Al at 2.53 Å and 2 Fe at 2.75 Å. Fe2 has 7 Si at 2.31 to 2.53 Å, 2 Fe at 2.47 and 2.75 Å and 2 Al at 2.52 and 2.60 Å. Al has 4 Fe (1 at 2.52, 2 at 2.53 and 1 at 2.60 Å), 5 Si (2 at 2.53, 2 at 2.61 and 1 at 2.80 Å) and 2 Al at 2.59 and 2.80 Å. Si1 has 6 Fe (2 at 2.26 and 4 at 2.46 Å), 3 Si (1 at 2.37 and 2 at 2.72 Å) and 2 Al at 2.80 Å. Si2 has 5 Fe (1 at 2.34 and 4 at 2.53 Å), 1 Si at 2.37 Å and 4 Al at 2.61 Å. Si3 has 4 Fe (2 at 2.31, 1 at 2.34 and 1 at 2.39 Å), 3 Si (2 at 2.48 and 1 at 2.72 Å) and 2 Al at 2.53 Å.", "Formation energy: −0.268 eV per atom, from ferromagnetic bcc Fe (space group Im-3m), fcc Al (space group Fm-3m) and Si (space group Fd-3m).", "Cohesive energy: 4.88 eV per atom, from free atoms. The elements' own are Fe 4.92, Al 3.74, Si 4.82. The calculated values leave out spin–orbit coupling, which lowers the cohesive energy of this crystal by 0.03 eV per atom, to 4.85. That estimate has only the changes in the elements' own cohesive energies.", "Magnetism: no moments. No lower state came from starting with parallel or opposed spins.", "Band gap (r²SCAN+rVV10): none, so it is a metal. Its electrons could fill whole bands, but these overlap the next by at least 1.63 eV. The density of states at the Fermi level, averaged over about 0.1 eV, is 0.17 per eV per atom."]}, "run_times": {"this_calculation": ["r²SCAN+rVV10 single point, 18 runs: from 6 s (18 atoms, 180 k-points, light settings) to 37 s (36 atoms, 96 k-points, spin-polarised, light settings) on 16 vCPUs, summing to 4.5 min.", "r²SCAN+rVV10 relaxation, 5 runs (18 atoms, 180 k-points): from 16 s (7 steps) to 49 s (spin-polarised, 8 steps) on 16 vCPUs (AMD EPYC), summing to 3.0 min.", "r²SCAN+rVV10 single point, 2 runs (18 atoms, 162 k-points, spin-polarised, light settings): 25 s to 1.9 min each on 16 vCPUs (AMD EPYC).", "r²SCAN+rVV10 single point with band energies (18 atoms, 192 k-points, bands at 187 k-points): 30 s on 16 vCPUs (Intel Xeon).", "Together these used 2.8 vCPU-hours."]}}